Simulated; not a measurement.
{"formula": "Ni2TiSi", "space_group": "P6_3/mmc", "property": "orbital make-up of the electronic states", "method": {"name": "r²SCAN, with Löwdin's projections of the states", "program": "our DFT code", "known_error": "In our tests on 61 crystals, our DFT code and VASP agreed within 0.05 eV on a centre and 1 point on a share nine times in ten, but another choice of orbitals often changes a share by 10 to 60% of itself, and typically moves a centre by 0.1 eV, or by 0.3 for an early metal's d and 0.7 for a metal's p."}, "notes": ["Our DFT code projects the states on free atoms' orbitals, made orthogonal by Löwdin's method, and our own script averages over energy, so counts and shares are approximate.", "A shell's centre is the mean energy of the middle 80% of its filled states, over all its element's atoms, and its marks are the means around their 10% and 90% points. Its count includes its share of the bonds, so a formally empty shell has one too.", "Energies are from the Fermi level, and states are counted down to −12 eV, or −17 for Ti 3d and Si 3p. A shell may have gaps between its marks, so its centre is a mean and needn't be a level. Weight in a distant band can pull a mark far out, and the centre too.", "Densities of states are of both spins, and are converged to about 5%, except beside narrow peaks and in dips. Those at the Fermi level are averaged over about 0.1 eV, so beside a steep edge they take in its tail.", "The rest of the states lies in shells that aren't named, such as most elements' outer s, or in no orbital, as between the atoms. Most metals' empty p shells aren't projected on, so their neighbours' counts and shares take in part of that weight."], "structure": {"cell": {"a": 3.864, "c": 7.641}, "sites": [["Ni", "4f", "1/3", "2/3", 0.584], ["Ti", "2c", "1/3", "2/3", 0.25], ["Si", "2a", 0, 0, 0]], "relaxed_in": "r²SCAN", "starting_structure": "a calculated one from the Alexandria database"}, "values": {"filled_shells": {"Ni 3d": {"electrons_per_atom": 8.8, "centre_eV": -2.8, "lower_mark_eV": -4.5, "upper_mark_eV": -1.5}, "Ti 3d": {"electrons_per_atom": 2.9, "centre_eV": -2.46, "lower_mark_eV": -5.6, "upper_mark_eV": -0.6}, "Si 3p": {"electrons_per_atom": 3.2, "centre_eV": -4.3, "lower_mark_eV": -6.6, "upper_mark_eV": -1.1}}, "states_at_the_fermi_level_per_eV_per_atom": 0.74, "mean_states_per_eV_per_atom_in_ranges_from_the_fermi_level": {"−1.5 to 0 eV": 0.63, "−0.3 to 0 eV": 0.36, "0 to 0.3 eV": 0.83, "0 to 1.5 eV": 0.71}, "shares_at_the_fermi_level_percent": {"Ni 3d": 46, "Ti 3d": 37, "Si 3p": 13, "the rest": 4}, "states_at_the_fermi_level_per_eV_per_atom_of_its_element": {"Ni 3d": 0.68, "Ti 3d": 1.1, "Si 3p": 0.39}}, "ground_state": {"method": "r²SCAN", "program": "our DFT code", "energy_above_hull_meV_per_atom": 43, "magnetic_order": "none"}, "notes_on_the_results": {"notes": ["Within 1.5 eV of the Fermi level the density of states, per eV and atom and averaged over about 0.1 eV, is highest (1.61) at the lower end of that range. Within 1.5 eV of the Fermi level it is lowest (0.21) at −0.30 eV."]}, "run_times": {"this_property": ["Our DFT code, r²SCAN single point with density of states (8 atoms, 605 k-points, 3,600-point k-mesh for the density of states): 34 s on 4 vCPUs (AMD EPYC)."]}}